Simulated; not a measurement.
{"fragment": "AlClI2", "formula": "AlClI2", "face": "Al₃Sc(111)", "about": "Part of a network of reactions for the thermal atomic layer deposition of Al3Sc on itself. The slab was cut from the crystal at rev-vdW-DF2's lattice (a = 4.094 Å), and is 7.3 Å thick, with its lowest 50% of atoms held and Al and Sc outermost. In rev-vdW-DF2 it had the lowest surface energy of 9 endings of 5 low-index faces that aren't polar, each in its smallest cell, at chemical potentials midway between those of the film's equilibria with its two neighbouring solids. In rev-vdW-DF2's tests of this slab with Cl, CO and an adatom, a finer k-mesh than the energies' moved an energy of adsorption by up to 0.03 eV (2.3%), a wider cell (where the site was the same) by 0.04 eV (2.8%), and more held layers by 0.11 eV (7.6%), where the percentages are of those energies' mean size.", "method": "Plane-wave PAW DFT. rev-vdW-DF2 made the structures and vibrations, from starts that learned potentials proposed, and r²SCAN+rVV10, optB88-vdW and RPBE are single points on those structures. optB88-vdW is close kin to rev-vdW-DF2, so their agreement shows little, and RPBE has no dispersion, so it binds large fragments too weakly. A star marks what is adsorbed. Each fragment is alone in its cell on a clean face, where a film that grows is crowded and rough. Energies are electronic, with no zero-point energy unless they say so. The slab is Al48Sc16, with its lowest 32 atoms held, in a cell of 1.16 nm² by 25 Å, with a dipole correction. Its k-mesh is 2×2 shifted for structures and 3×3 shifted for energies, which are extrapolated from a Gaussian smearing of 0.2 eV. Each energy had a search for lower electronic states. rev-vdW-DF2's also tested for a magnet, and the other methods have spin only where it found one. Free molecules and solids were relaxed in rev-vdW-DF2 too, in cells and meshes of their own, and each method has one cutoff for them and the slab. Atoms count as bonded within 1.22 times the sum of their covalent radii plus 0.1 Å, and hollows of different stacking aren't told apart. Wavenumbers are with the slab held still, so by the reduced mass the stretch of a bond to one of its atoms is too low, by up to about half where that atom is much the lighter.", "search": "The learned potential PET-MAD relaxed 112 starts, which were made by docking it at random sites. It then tried 64 changes to the lowest. Another learned potential relaxed 144 more starts. DFT relaxed 5 of the proposed structures.", "known_errors": ["Against 9 binding energies of H, O and small molecules on Ru, Rh and Ir, derived from measurements, the mean absolute error was 0.33 eV (29% of the mean size) in rev-vdW-DF2, 0.49 (43%) in r²SCAN+rVV10, 0.33 (29%) in optB88-vdW and 0.29 (25%) in RPBE. In rev-vdW-DF2, all of them were too strong. RPBE's error is mostly that of NH₃ and two alkanes, which it binds too weakly or not at all. In rev-vdW-DF2, 7 differences between them of over 0.2 eV (0.61 on average) were 25% off, and 100% had the right sign. So rev-vdW-DF2 missed our pass mark (0.2 eV and 25%, with differences under 50% off and 85% right in sign). Trends between faces are barely tested. No measured case had a halogen, a precursor or a large ligand, or was on Mo or a compound.", "In all 26 whole reactions that were checked against tabulated enthalpies (of metal halides, carbonyls and RuO₄), all four methods put the way from the gaseous precursor to the film too far uphill, by a mean 1.6 to 1.9 eV a molecule (47% to 57% of the mean size). Their spread doesn't show this error, and how it's shared among the steps is unknown.", "A random 75 early fragments were searched again, about three times as hard and from another seed. In rev-vdW-DF2 that found a state over 0.1 eV lower (3% of a mean formation energy) in 6 of them, by at most 0.8 eV. The larger ones among them had had about 50 to 65 starts on PET-MAD, where later ones have 112."], "first_starts_that_became_something_else_on_PET-MAD": {"AlClI* + I*": 4, "Al* + Cl* + 2 I*": 2, "AlI2* + Cl*": 2, "AlCl* + 2 I*": 1, "others": 1}, "adsorption_energy_eV": {"reaction": "AlClI2(g) → AlClI2*", "rev-vdW-DF2": -2.32, "r²SCAN+rVV10": -2.34, "optB88-vdW": -2.35, "RPBE": -1.16, "range": "1.19 eV, 58% of their mean size (0.03 eV without RPBE)", "signs": "agree"}, "formation_energy_eV": {"reaction": "Al(solid) + HCl(g) + 2 HI(g) → AlClI2* + 1.5 H2(g)", "rev-vdW-DF2": -5.13, "r²SCAN+rVV10": -5.26, "optB88-vdW": -5.4, "RPBE": -3.9, "range": "1.50 eV, 30% of their mean size (0.27 eV without RPBE)", "signs": "agree"}, "desorption": {"about": "Whole, by detailed balance with an ideal gas, assuming that every collision sticks with no barrier, on 15 sites a nm². It may react sooner. The adsorbate's atoms vibrate harmonically on a rigid slab, with imaginary modes and those under 50 cm⁻¹ raised to that, which understates the entropy of what is loosely bound.", "°C": [200, 300, 400], "rev-vdW-DF2_zero_point_change_on_adsorbing_eV": 0.0, "free_energy_of_adsorption_at_10_Pa_eV": {"rev-vdW-DF2": [-1.0, -0.73, -0.47], "r²SCAN+rVV10": [-1.01, -0.75, -0.49], "optB88-vdW": [-1.02, -0.76, -0.5], "RPBE": [0.17, 0.43, 0.69]}, "log10_rate_constant_per_s": {"rev-vdW-DF2": [-7.0, -2.8, 0.0], "r²SCAN+rVV10": [-7.2, -3.0, -0.1], "optB88-vdW": [-7.2, -3.1, -0.2], "RPBE": [5.4, 7.4, 8.7], "range": [12.6, 10.5, 8.9], "range_without_RPBE": [0.2, 0.3, 0.2]}}, "in_rev-vdW-DF2": {"bonded": "Al to 2 Al and 1 Sc; Cl to 1 Sc; I to 1 Sc (×2)", "bonds_to_the_slab_Å": {"Al1–Al(s)": [2.71, 2.71], "Al1–Sc(s)": [3.04], "Cl2–Sc(s)": [2.83], "I3–Sc(s)": [3.16], "I4–Sc(s)": [3.15]}, "own_bonds_Å": {"Al1–Cl2": 2.21, "Al1–I3": 2.71, "Al1–I4": 2.71}, "bader_charge_e": -0.93, "bader_charges_e": {"Al1": 1.21, "Cl2": -0.82, "I3": -0.66, "I4": -0.66}, "work_function_eV": {"clean": 4.43, "with_it": 4.66}, "d_band_centre_of_the_bonded_atoms_when_clean_eV": 1.95, "largest_move_of_a_slab_atom_Å": 0.28, "wavenumbers_cm-1": "18 33 39 47 64 70 78 104 132 231 261 404", "poses_and_their_eV_above_it_on_the_structures_mesh": [["Al to 2 Al and 1 Sc; I to 1 Al and 1 Sc; I to 1 Sc", -0.01], ["Al to 2 Al and 1 Sc; I to 1 Sc (×2)", 0.0], ["Al to 2 Al and 1 Sc; Cl to 1 Sc; I to 1 Sc (×2)", 0.0], ["Al to 2 Al and 1 Sc; Cl to 1 Sc; I to 1 Sc (×2)", 0.07]], "structure_Å": "Al1 0.00 0.00 1.97; Cl2 0.00 2.02 2.85; I3 -2.03 -1.58 2.83; I4 2.03 -1.58 2.82; Sc(s) 0.00 2.35 0.03; Al(s) -1.55 -0.04 -0.25; Al(s) 1.55 -0.03 -0.25; Sc(s) -2.87 -2.59 -0.05; Sc(s) 2.87 -2.59 -0.04"}, "run_times": ["a search for a fragment's poses with the learned potential PET-MAD (68 atoms): 441 s on 16 vCPUs (AMD EPYC).", "relaxations with a learned potential, and not DFT (68 atoms): 14 s on one shared H100.", "rev-vdW-DF2 relaxation of a slab, 6 runs (64 to 68 atoms): 17 to 157 s each on 16 vCPUs (AMD EPYC).", "rev-vdW-DF2 single point on a slab, with a search for lower electronic states, 4 runs (64 to 68 atoms): 14 to 224 s each on 16 vCPUs (AMD EPYC, Intel Xeon).", "r²SCAN+rVV10 single point on a slab, with a search for lower electronic states, 2 runs (64 to 68 atoms): 59 to 117 s each on 16 vCPUs (AMD EPYC, Intel Xeon).", "optB88-vdW single point on a slab, with a search for lower electronic states, 2 runs (64 to 68 atoms): 23 to 37 s each on 16 vCPUs (AMD EPYC).", "RPBE single point on a slab, with a search for lower electronic states, 2 runs (64 to 68 atoms): 12 to 34 s each on 16 vCPUs (AMD EPYC).", "rev-vdW-DF2 force constants of an adsorbate by finite differences in the DFT code (68 atoms): 278 s on 16 vCPUs (AMD EPYC)."]}